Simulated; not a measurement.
{"material": "amorphous Sb₄₈Te₃₅Se₁₇", "family": "selector and phase-change alloys", "design": {"base": "Sb", "second": "Te", "second_percent": 35, "third": "Se", "third_percent": 17, "fourth": null, "fourth_percent": 0}, "nominal_atomic_percent": {"Sb": 48.0, "Se": 17.0, "Te": 35.0}, "method": "One cell of this glass, which learned potentials quenched from the melt and DFT then relaxed. One cell's values scatter about the glass's. The melts were cooled under a load, which was chosen to bring six trial glasses near their measured densities. So fast a quench leaves more disorder than a real glass has, and the composition may really crystallise or unmix. VASP then calculated the cells in r²SCAN+rVV10 at one k-point, without spin. A learned potential proposes how the ions follow a strain or a field, and directions in which it slides are pinned. That can leave one cell's modulus a fifth too high. The moduli are Voigt's averages, an upper bound. Neighbours are counted within 0.4 Å of the sum of their covalent radii but not across four-membered rings, and their means are over the atoms. The mean bond length averages each kind of bond's median. The formation energy is from the elements' crystals and molecules, with no correction. The electrons' responses are plain r²SCAN's. The spectrum is of independent electrons on a finer mesh, with the empty bands raised by HSE06's shift. Tauc's line is fitted where α is 100,000 to 400,000 per cm. The index is at 1550 nm, from that spectrum alone. The index leaves out the defects' absorption, below the Tauc gap or under 0.25 eV in r²SCAN. A nearly gapless cell's index can be a fifth from the others'.", "check_against_measurements": {"summary": "Against measurements on chalcogenide films and glasses, this method's mean error, and its root-mean-square error in a change, were: density 3% low and 4% (32 cases, and 1 with no value); Young's modulus 14% low and 20% (32 cases); index 7% high and 11% (18 cases); dielectric constant κ 4% high and 24% (8 cases, and 2 with no value); Tauc gap 22% low and 29% (27 cases). Over amorphous materials of all sorts, they were 1% high and 2% for 50 bond lengths, and 1% high and 13% for 53 coordination numbers. Between like materials the Tauc gap did no better than predicting no change. There were too few cases to judge dielectric constant κ. No formation energy or thermal conductivity was compared.", "properties": {"density": {"bar": "met", "least_change_taken_as_resolved": "10%"}, "Young's modulus": {"bar": "missed, with an error in a change of 20%, against a bar of 13% and 44% for predicting no change", "least_change_taken_as_resolved": "22%"}, "refractive index": {"bar": "missed, with an error in a change of 11%, against a bar of 3.5% and 22% for predicting no change", "least_change_taken_as_resolved": "13%"}, "mean bond length": {"bar": "missed, with an error in a change of 2.7% among films, against a bar of 2% and 22% for predicting no change", "least_change_taken_as_resolved": "4%"}, "mean coordination number": {"bar": "missed, with an error in a change of 13% (15% among films), against a bar of 10% and 69% for predicting no change", "least_change_taken_as_resolved": "17%"}}, "failed": {"Tauc gap, between like materials": "an error in a change of 29%, against a bar of 9% and 24% for predicting no change"}}, "atoms_in_the_cell": {"Sb": 48, "Se": 17, "Te": 35}, "density_g_per_cm3": 5.798, "youngs_modulus_gpa": 21.611, "mean_coordination": 2.64, "mean_bond_length_angstrom": 2.842, "formation_energy_ev_per_atom": -0.034, "bulk_modulus_gpa": 18.521, "shear_modulus_gpa": 8.277, "failures": [], "structure_from_the_learned_potential": {"cubic_cell_side_angstrom": 14.737, "positions_angstrom": {"Sb": [[0.918, 4.245, 4.079], [12.075, 2.393, 2.159], [0.801, 7.567, 9.804], [3.303, 8.951, 7.207], [9.777, 10.278, 11.163], [11.776, 8.265, 8.47], [4.541, 3.469, 0.927], [3.284, 10.713, 10.863], [13.672, 13.773, 1.207], [8.422, 13.543, 13.27], [9.338, 3.511, 2.145], [5.319, 11.44, 2.147], [4.461, 5.57, 3.09], [2.136, 3.313, 9.098], [5.159, 7.568, 5.436], [0.677, 11.446, 4.653], [7.18, 9.182, 2.109], [14.118, 0.718, 7.732], [5.385, 7.477, 9.965], [3.847, 9.286, 3.439], [11.358, 6.444, 13.914], [13.885, 11.924, 10.448], [3.156, 13.717, 7.912], [1.629, 7.561, 12.619], [11.887, 1.174, 13.206], [3.519, 0.979, 1.941], [9.906, 4.459, 9.85], [7.202, 3.643, 5.422], [7.391, 3.145, 9.43], [0.286, 3.288, 11.331], [3.451, 13.389, 13.822], [11.159, 3.371, 7.539], [5.652, 1.958, 13.317], [12.914, 7.064, 2.724], [8.465, 4.877, 12.954], [10.468, 13.822, 9.396], [9.585, 14.574, 4.975], [8.952, 6.477, 8.037], [7.366, 8.688, 13.988], [11.816, 10.231, 2.5], [6.948, 13.825, 8.145], [4.402, 0.889, 4.706], [13.117, 5.618, 7.757], [1.77, 3.621, 0.133], [8.977, 11.211, 5.532], [0.895, 8.859, 3.294], [13.535, 9.476, 6.545], [1.479, 10.397, 0.323]], "Se": [[2.231, 5.012, 12.537], [2.656, 5.915, 8.865], [8.811, 0.838, 7.297], [7.113, 5.385, 3.517], [0.304, 3.255, 7.257], [4.626, 7.682, 1.39], [9.687, 4.723, 5.676], [8.731, 2.668, 14.408], [3.354, 11.03, 5.655], [7.334, 6.116, 0.135], [9.015, 11.765, 8.559], [1.596, 5.735, 2.051], [13.663, 7.173, 0.085], [14.231, 0.123, 13.482], [12.968, 4.646, 3.787], [4.254, 10.81, 14.562], [1.242, 11.616, 12.775]], "Te": [[13.517, 5.582, 10.594], [10.908, 14.64, 0.915], [12.794, 3.732, 14.187], [11.279, 8.342, 5.272], [8.143, 7.628, 10.71], [11.178, 12.746, 11.983], [6.272, 5.372, 7.596], [0.8, 1.764, 2.581], [10.258, 6.633, 1.784], [1.82, 12.572, 2.209], [7.241, 11.294, 12.078], [12.015, 1.283, 4.903], [10.147, 9.274, 13.873], [6.0, 14.229, 0.258], [12.683, 12.497, 7.915], [12.614, 1.715, 9.942], [1.259, 0.066, 9.719], [7.869, 8.588, 5.652], [9.162, 11.367, 2.467], [12.993, 9.242, 11.031], [12.591, 12.452, 3.973], [3.875, 3.556, 5.337], [4.387, 13.296, 11.127], [13.162, 11.187, 0.12], [1.857, 14.625, 5.525], [5.945, 4.435, 11.509], [7.963, 0.518, 11.005], [6.634, 12.786, 5.389], [1.28, 10.984, 8.761], [4.946, 1.207, 8.051], [5.441, 10.164, 8.832], [0.774, 7.431, 5.725], [4.466, 7.972, 12.585], [2.872, 1.574, 12.808], [7.87, 1.221, 3.18]]}}, "structure_relaxed_by_dft": {"cubic_cell_side_angstrom": 14.944, "positions_angstrom": {"Sb": [[1.075, 4.335, 4.064], [12.09, 2.227, 2.201], [0.642, 7.541, 10.018], [3.537, 9.106, 7.376], [9.809, 10.4, 11.415], [11.609, 8.312, 8.863], [4.631, 3.577, 0.95], [3.473, 11.016, 11.253], [13.835, 13.999, 1.179], [8.49, 13.774, 13.318], [9.371, 3.528, 1.984], [5.427, 11.675, 2.121], [4.647, 5.816, 3.099], [1.985, 3.328, 8.896], [5.398, 7.749, 5.578], [0.39, 11.518, 5.083], [7.282, 9.415, 2.269], [14.401, 0.622, 7.567], [5.35, 7.659, 10.079], [3.966, 9.648, 3.62], [11.475, 6.191, 14.225], [14.042, 11.771, 10.668], [3.317, 13.873, 8.012], [1.674, 7.463, 12.791], [11.967, 1.162, 13.391], [3.69, 1.129, 2.113], [10.027, 4.365, 10.109], [7.475, 3.951, 5.6], [7.434, 3.157, 9.566], [0.144, 3.026, 11.176], [3.56, 13.498, 14.094], [11.278, 3.598, 7.62], [5.632, 2.02, 13.54], [13.375, 6.963, 2.554], [8.445, 5.049, 13.064], [10.761, 13.806, 9.319], [9.503, 14.838, 4.996], [9.15, 6.627, 8.579], [7.517, 8.86, 14.372], [11.832, 10.223, 2.766], [7.089, 14.136, 8.337], [4.633, 1.155, 4.881], [13.116, 5.907, 7.996], [1.874, 3.735, 14.905], [9.026, 11.482, 5.791], [1.073, 9.342, 3.268], [14.091, 9.432, 6.755], [1.031, 10.689, 0.074]], "Se": [[2.292, 4.966, 12.555], [2.445, 5.907, 8.877], [8.903, 0.893, 7.37], [7.311, 5.541, 3.583], [0.14, 3.139, 7.067], [4.761, 7.945, 1.503], [9.858, 5.119, 5.918], [8.829, 2.77, 14.425], [3.325, 11.157, 5.867], [7.569, 6.288, 0.2], [9.067, 11.915, 8.697], [1.778, 5.881, 2.077], [13.856, 7.009, 14.871], [14.359, 0.201, 13.735], [13.303, 4.563, 3.559], [4.409, 10.991, 14.754], [1.375, 12.132, 12.863]], "Te": [[13.579, 5.438, 10.797], [10.871, 14.807, 0.789], [12.945, 3.633, 14.474], [11.735, 8.616, 5.313], [8.039, 7.748, 11.03], [11.343, 12.865, 11.978], [6.271, 5.565, 7.718], [0.993, 1.814, 2.602], [10.603, 6.699, 1.943], [1.63, 12.787, 1.839], [7.298, 11.453, 12.284], [11.876, 1.387, 4.99], [10.297, 9.264, 14.047], [6.271, 14.422, 0.114], [12.989, 12.315, 8.084], [12.86, 1.578, 9.846], [1.245, 14.882, 9.652], [8.081, 8.779, 5.928], [9.293, 11.56, 2.633], [13.05, 9.107, 11.273], [12.791, 12.496, 4.064], [3.957, 3.79, 5.406], [4.437, 13.683, 11.339], [13.177, 11.512, 14.928], [2.199, 14.776, 5.549], [5.935, 4.413, 11.636], [8.429, 0.65, 11.042], [6.64, 12.968, 5.618], [1.441, 10.758, 9.239], [4.988, 1.242, 8.287], [5.547, 10.365, 9.059], [1.049, 7.586, 5.495], [4.417, 8.103, 12.735], [2.861, 1.609, 13.015], [7.876, 1.362, 3.182]]}}, "run_times": ["melt and quench on a learned NEP in LAMMPS, and an anneal on PET-MAD-S 1.6, 6 runs (100 atoms): 868 to 1,417 s each on 4 vCPUs (AMD EPYC, Intel Xeon).", "r²SCAN+rVV10 relaxation in VASP, 5 runs (100 atoms): 673 to 1,183 s each on 16 vCPUs (AMD EPYC).", "r²SCAN response to a field in VASP, 3 runs (100 atoms): 1,954 to 9,002 s each on 16 vCPUs (AMD EPYC, Intel Xeon).", "r²SCAN+rVV10 elastic constants in VASP, 5 runs (100 atoms): 941 to 1,821 s each on 16 vCPUs (AMD EPYC, Intel Xeon).", "HSE06 levels in VASP, 3 runs (100 atoms): 227 to 281 s each on 16 vCPUs (AMD EPYC).", "r²SCAN optical spectrum in VASP, 3 runs (100 atoms): 594 to 739 s each on 16 vCPUs (AMD EPYC, Intel Xeon).", "r²SCAN+rVV10 force constants in VASP, 2 runs (100 atoms): 589 to 597 s each on 16 vCPUs (AMD EPYC, Intel Xeon)."]}